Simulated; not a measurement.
{"title": "CF₂ inserting into the Si–Si back bond of (*Si)₂(*SiF)SiF, on Si(100)-(2×1), with one F on each dimer atom", "sort": "insertion into a back bond", "process": "chemical etching, by neutral molecules or atoms in a vacuum, with no ions, light or solvent", "equation": "(*Si)₂(*SiF)SiF + CF₂(g) → (*Si)(*SiF)SiF–CF₂–*Si", "notation": "A star marks an atom that is bound to the rest of the solid, a dot a dangling bond, and (g) one molecule or atom in the gas.", "surface": "Si(100)-(2×1), with one F on each dimer atom.", "molecules": ["CF₂, difluorocarbene"], "series": [{"series": "An insertion into one of a surface atom's bonds (the etchant: CF₂; the surface: Si(100)-(2×1), with one F on each dimer atom; the site: 1; the atom's end groups: F; the atom's bonds to the solid: 3; the kind of bond: one to the solid)", "what_changes": "the bond", "here": "to *Si (a back bond)"}, {"series": "An insertion into one of a surface atom's bonds (the etchant: CF₂; the atom's end groups: F; the atom's bonds to the solid: 3; the kind of bond: one to the solid)", "what_changes": "the surface and its site, and where an atom has unlike bonds the one that breaks", "here": "Si(100)-(2×1), with one F on each dimer atom; site 1; (*Si)₂(*SiF)SiF; bond to *Si (a back bond)"}], "method": {"slab": "The slab was cut from the bulk crystal, with 7 atomic layers and an H-capped back. The lowest 2 layers and their H are held. For this record DFT relaxed all but the 32 held atoms of the slab's 80 (Si₅₆H₁₆F₈), in a periodic cell of 10.87 by 10.87 Å at 90° (1.18 nm²) that is 27.5 Å high. The cell's sides and the held atoms' places were set beforehand, with our DFT code, another plane-wave PAW code.", "dft": "Plane-wave PAW DFT in VASP 6.6.1, with a cutoff of 500 eV, a 2×2 mesh of k-points shifted from Γ by 0.5 and 0.5 of a step, Gaussian smearing of 0.01 eV and a dipole correction. Each gas is one molecule in a box, at the same cutoff. The PAW datasets are VASP's C_GW_new, F_GW_new, H_GW and Si, whose projectors are applied in real space on slabs. Structures were converged on r²SCAN+rVV10's own forces, to 0.03 eV/Å unless a doubt says otherwise, by our optimiser, in which a learned potential only chooses the next point. Each energy is then a single point from a fresh start, with its total moment held at a whole number. Where a closed shell on a slab had orbitals that polarise easily, or a narrow gap, a start with opposed moments was tried too, and a triplet if that won, if the gap was narrow or, in r²SCAN+rVV10, if one atom had filled and empty levels close together. A molecule with a small gap was tried at other total moments. Other methods began from r²SCAN+rVV10's moments, and on a slab kept an open shell's total. The lowest state is given, and that search can miss a lower one. The values in HSE06-D3(BJ), rev-vdW-DF2 and RPBE are such single points on r²SCAN+rVV10's structures, and not those methods' own minima or saddles. RPBE has no dispersion term, so can put a state that dispersion binds, as it does a large adsorbed molecule, far too high. Short launches in RPBE start each run, seed its spins, and print the charges of r²SCAN+rVV10's orbitals, which they then hold still. Their energies and forces, of which VASP can warn, aren't used. HSE06's exact exchange is on VASP's coarser grid (PRECFOCK = Fast), which by an estimate puts about 1% of such cases off by 0.02 to 0.05 eV, or over 10% of a small value.", "search": "Paths were searched with the potential PET-MAD (PET-MAD-S 1.6, learned from r²SCAN without spin), with D3(BJ) added. From 2 choices of reacting atoms it relaxed 96 poses with the bonds half made, tried to climb from 3 of them to saddles, and drove the bonds from 10 other starts, and found 9 paths, repeats included. 4 of the lowest paths were then tried in DFT. The record gives one that runs downhill from the gas if there is one, and otherwise the lowest, preferring those without side reactions. Each saddle has a negative curvature in DFT, and was followed down on both sides. A lower path, or another reaction altogether, may exist. Any barrier between the gas and the path's start wasn't searched for in DFT. Beside those counts, a second search from 22 new starts, with another learned potential, offered DFT two further paths. The path that is given came from it. The lowest product was also sought by a second search, from new starts. DFT also relaxed an adsorbed form that an earlier search had met on this surface, for this step or another. That gave the adsorbed complex.", "clusters": "A value “on a cluster” is the slab's in HSE06-D3(BJ), plus the named method's less HSE06-D3(BJ)'s on CH15F3Si9, which is cut from each structure around the reacting atoms, with H on its 15 cut bonds. A gas is its own cluster. Those runs are PySCF's, all-electron and scalar-relativistic (X2C), with density fitting and no counterpoise correction. The functionals are in x2c-TZVPPall with added diffuse functions, and the VV10 and rVV10 terms are evaluated on densities that were converged without them. Whatever the cluster leaves out, such as most of a molecule's binding by dispersion, stays the hybrid's. As a test of the cut, the change from r²SCAN+rVV10 to HSE06-D3(BJ) in the reaction energy differs by 0.10 eV between cluster and slab, or 5% of that value. In six steps of deposition, ωB97M-V's values on a cluster lay a mean 0.07 eV (6%) from its values on the whole slab in our DFT code, mostly binding more, and 0.19 eV (25%) for one adsorption.", "zero_point_terms": "They are harmonic, from the vibrations of 11 atoms at and around the reacting bonds, with all the others held. DFT's are from central differences of 0.03 Å, which soften the turning of an X–H, so that a free H₂'s or HF's reads up to about 200i cm⁻¹. "}, "known_errors": ["Where 17 saddles from the same search were set against experiments, mostly for small molecules on silicon and metals, r²SCAN+rVV10's energy from the gas was off by 0.38 eV on average (70% of their mean size), and too low in 16. Against seven measured activation energies of eliminations from silanes, halodisilanes and germanes in the gas, r²SCAN+rVV10 with zero-point terms was off by 0.18 eV on average (8%), and missed our mark on the changes between like reactions (0.28 eV off, or about 100% of their mean size). On those molecules ωB97M-V (7%) and CCSD(T) (5%) met our marks. These checks, and any counts of repeated searches, are from calculations in our DFT code, another code. The quickest 26 of 28 steps that were searched afresh in both codes had the same sort of outcome, though in one a search found only a part of the path. Their r²SCAN+rVV10 barriers and other energies differed by a mean 0.018 eV (under 2%), and by at most 0.05 eV but for two reaction energies (0.13 and 0.28 eV), whose searches probably found different products. The other 2 weren't compared.", "In a random 44 steps with a whole barrier, a harder search from another seed moved that by a mean 0.04 eV (3%), and lowered no highest saddle by over 0.05 eV, but in two it found only a barrier 0.3 or 0.5 eV (5 or 48%) higher. Of eight with a partial or stray path, it lowered one by 1.05 eV (75% of those barriers' mean). Of 11 with no barrier, it gave a saddle in one. ", "Energies are electronic ones, extrapolated to no smearing, with no zero-point, thermal or entropy terms and no spin–orbit coupling. They hold for this slab and coverage, and the slab's size wasn't varied for this case."], "doubts": ["Some of these results are doubtful; see the notes after them."], "reacting_bonds": {"mechanism_searched": "The bond parts, and CF₂ bridges its two atoms.", "site_and_mechanism": "directly", "bonds_to_form": ["Si49–C81", "Si48–C81"], "bonds_to_break": ["Si49–Si48"]}, "outcome": "One saddle was found on the path.", "values": [{"quantity": "barrier", "definition": "The energy of the saddle less that of the adsorbed complex. The path itself starts 0.05 eV above the latter, and no barrier between those two was calculated.", "eV": {"r²SCAN+rVV10": 0.25, "HSE06-D3(BJ)": 0.44, "rev-vdW-DF2": 0.22, "RPBE": 0.57, "ωB97M-V on a cluster": null}, "agreement": "The slab's 3 methods with dispersion span 0.22 eV, or 88% of r²SCAN+rVV10's value.", "zero_point_term_to_add_eV": {"r²SCAN+rVV10": 0.02}}, {"quantity": "saddle's energy from the gas", "definition": "The energy of the saddle less that of the reactants apart. It's negative where the saddle lies below the gas's level.", "eV": {"r²SCAN+rVV10": -0.13, "HSE06-D3(BJ)": 0.15, "rev-vdW-DF2": -0.07, "RPBE": 0.7, "ωB97M-V on a cluster": 0.41}, "agreement": "The slab's 3 methods with dispersion disagree on the sign, and span 0.28 eV, or 215% of r²SCAN+rVV10's value. RPBE, without dispersion, has the opposite sign to r²SCAN+rVV10. ωB97M-V on a cluster has the opposite sign to r²SCAN+rVV10.", "zero_point_term_to_add_eV": {"r²SCAN+rVV10": 0.06}}, {"quantity": "reverse barrier", "definition": "The energy of the saddle less that of the path's end.", "eV": {"r²SCAN+rVV10": 1.69, "HSE06-D3(BJ)": 1.79, "rev-vdW-DF2": 1.57, "RPBE": 1.53, "ωB97M-V on a cluster": 2.02}, "agreement": "The slab's 3 methods with dispersion span 0.22 eV, or 13% of r²SCAN+rVV10's value.", "zero_point_term_to_add_eV": {"r²SCAN+rVV10": -0.04}}, {"quantity": "largest rise", "definition": "Each method's own largest rise from one state to a later one, between the reactants and the products, among the states that it calculated. In r²SCAN+rVV10 it's from the adsorbed complex to the saddle.", "eV": {"r²SCAN+rVV10": 0.25, "HSE06-D3(BJ)": 0.44, "rev-vdW-DF2": 0.22, "RPBE": 0.7, "ωB97M-V on a cluster": null}, "agreement": "The slab's 3 methods with dispersion span 0.22 eV, or 88% of r²SCAN+rVV10's value.", "zero_point_term_to_add_eV": {"r²SCAN+rVV10": 0.02}}, {"quantity": "adsorption energy", "definition": "The energy of the adsorbed complex less that of the reactants apart. It's negative where the gas binds, before it reacts. Only places near the reacting sites were searched.", "eV": {"r²SCAN+rVV10": -0.38, "HSE06-D3(BJ)": -0.28, "rev-vdW-DF2": -0.29, "RPBE": 0.13, "ωB97M-V on a cluster": null}, "agreement": "The slab's 3 methods with dispersion agree on the sign, and span 0.10 eV, or 26% of r²SCAN+rVV10's value. RPBE, without dispersion, has the opposite sign to r²SCAN+rVV10.", "zero_point_term_to_add_eV": {"r²SCAN+rVV10": 0.04}}, {"quantity": "reaction energy", "definition": "The energy of the path's end less that of the reactants apart. It's negative where the step releases energy. The product is the minimum in which this path ends, and may not be the lowest.", "eV": {"r²SCAN+rVV10": -1.83, "HSE06-D3(BJ)": -1.63, "rev-vdW-DF2": -1.65, "RPBE": -0.83, "ωB97M-V on a cluster": -1.6}, "agreement": "The slab's 3 methods with dispersion agree on the sign, and span 0.20 eV, or 11% of r²SCAN+rVV10's value. RPBE, without dispersion, has the same sign as r²SCAN+rVV10.", "zero_point_term_to_add_eV": {"r²SCAN+rVV10": 0.1}}], "rate_constants": {"about": "log₁₀ of rates in s⁻¹ over one saddle at one site, by harmonic transition-state theory. Each takes its method's energies, and r²SCAN+rVV10's quantum vibrations of the atoms that the zero-point terms cover, with those under 50 cm⁻¹ raised to that. The spread is that of the methods with dispersion. It isn't the whole error, since tunnelling, other paths, anharmonic motion and the other atoms' entropy are left out. None is given where a barrier is too low for the theory, or from a molecule that the method binds by under 3kT. They haven't been checked against measurements, and aren't rates of growth or etching.", "tables": [{"of": "From the gas over the saddle. It's for a free site and an ideal gas at 1 Torr, and holds while adsorbed molecules mostly desorb again. None is given where they would mostly fill the site.", "rates": [{"celsius": 25, "log10_per_second": {"r²SCAN+rVV10": 1.7, "HSE06-D3(BJ)": -3.1, "rev-vdW-DF2": 0.7, "RPBE": -12.4, "ωB97M-V on a cluster": -7.5}, "spread_in_decades": 9.2}, {"celsius": 250, "log10_per_second": {"r²SCAN+rVV10": 1.3, "HSE06-D3(BJ)": -1.5, "rev-vdW-DF2": 0.7, "RPBE": -6.7, "ωB97M-V on a cluster": -4.0}, "spread_in_decades": 5.3}, {"celsius": 600, "log10_per_second": {"r²SCAN+rVV10": 1.2, "HSE06-D3(BJ)": -0.4, "rev-vdW-DF2": 0.9, "RPBE": -3.6, "ωB97M-V on a cluster": -1.9}, "spread_in_decades": 3.1}]}, {"of": "From the adsorbed complex over the saddle. The molecule can desorb instead, so this doesn't rank gases by how readily they react.", "rates": [{"celsius": 25, "log10_per_second": {"r²SCAN+rVV10": 6.5, "HSE06-D3(BJ)": 3.4, "rev-vdW-DF2": 7.1, "RPBE": null}, "spread_in_decades": 3.7}, {"celsius": 250, "log10_per_second": {"r²SCAN+rVV10": 8.3, "HSE06-D3(BJ)": 6.5, "rev-vdW-DF2": 8.7, "RPBE": null}, "spread_in_decades": 2.2}, {"celsius": 600, "log10_per_second": {"r²SCAN+rVV10": 9.3, "HSE06-D3(BJ)": 8.2, "rev-vdW-DF2": 9.5, "RPBE": null}, "spread_in_decades": 1.3}]}, {"of": "Backwards from the path's end over the saddle.", "rates": [{"celsius": 25, "log10_per_second": {"r²SCAN+rVV10": -15.3, "HSE06-D3(BJ)": -16.8, "rev-vdW-DF2": -13.3, "RPBE": -12.5, "ωB97M-V on a cluster": -20.7}, "spread_in_decades": 7.4}, {"celsius": 250, "log10_per_second": {"r²SCAN+rVV10": -3.0, "HSE06-D3(BJ)": -3.9, "rev-vdW-DF2": -1.9, "RPBE": -1.4, "ωB97M-V on a cluster": -6.1}, "spread_in_decades": 4.2}, {"celsius": 600, "log10_per_second": {"r²SCAN+rVV10": 3.5, "HSE06-D3(BJ)": 3.0, "rev-vdW-DF2": 4.2, "RPBE": 4.5, "ωB97M-V on a cluster": 1.6}, "spread_in_decades": 2.6}]}]}, "notes": ["A separate search over sites and conformers found no product of this equation alone that lies more than 0.05 eV below this path's.", "ωB97M-V on a cluster gave no energy for the adsorbed complex. That calculation wasn't run."], "states": {"about": "All of these are r²SCAN+rVV10's, unless a key names another method. An atom's number is its place in the cell, and a bonded neighbour is any atom within about 1.3 times the sum of the covalent radii, which at a saddle can be a mere contact. Energies count from the surface before the step, with any arriving gas far away. An imaginary wavenumber is from DFT's curvature along a direction that the optimiser's model gave, so its size is roughly a lower limit. A slab's gap and edges are those of the whole thin slab at its k-points, surface states and underside included, so they aren't the material's own. Those points omit Γ, so they can overstate even the slab's gap, and serve only to compare states. Where a molecule has no bound empty level, its LUMO is a state of its box. The dipole is the whole cell's, and is positive where its positive end is on top. Bader's charges are left out where their basins were doubtful, and on a slab with covalent bonds between like atoms, where their signs can mislead. Hirshfeld's are on another scale, and are usually several times smaller. ", "in_order": [{"state": "the surface before the step", "is": "a minimum", "lengths_Å": {"Si49–Si48": 2.35}, "bonded_neighbours_Å": {"Si48": "Si56 2.35, Si49 2.35, Si36 2.36, Si33 2.37", "Si49": "F73 1.60, Si41 2.35, Si48 2.35, Si52 2.42"}, "hirshfeld_charges_e": {"Si48": -0.01, "Si49": 0.19}, "gap_eV": {"r²SCAN+rVV10": 1.43, "HSE06-D3(BJ)": 1.88}, "band_edges_from_the_vacuum_eV": {"r²SCAN+rVV10": {"highest_filled": -6.77, "lowest_empty": -5.34}, "HSE06-D3(BJ)": {"highest_filled": -7.13, "lowest_empty": -5.25}}, "dipole_e_Å": -1.02}, {"state": "the arriving gas", "is": "a molecule of CF₂", "bonded_neighbours_Å": {"C81": "F83 1.31, F82 1.31"}, "hirshfeld_charges_e": {"C81": 0.11}, "homo_lumo_gap_eV": {"r²SCAN+rVV10": 4.25, "HSE06-D3(BJ)": 5.7}}, {"state": "the adsorbed complex", "is": "a minimum off the path, the lowest that was found with the gas whole, which may lie at another site", "energy_eV": -0.38, "lengths_Å": {"C81–F75": 2.9, "C81–F76": 2.9}, "bonded_neighbours_Å": {"F75": "Si51 1.61", "F76": "Si52 1.61", "C81": "F82 1.30, F83 1.30"}, "hirshfeld_charges_e": {"F75": -0.19, "F76": -0.19, "C81": 0.16}, "gap_eV": {"r²SCAN+rVV10": 1.46, "HSE06-D3(BJ)": 1.91}, "dipole_e_Å": -0.79}, {"state": "the path's start", "is": "a minimum", "energy_eV": -0.33, "lengths_Å": {"Si49–C81": 3.91, "Si48–C81": 3.82, "Si49–Si48": 2.35}}, {"state": "the saddle", "is": "a saddle", "energy_eV": -0.13, "lengths_Å": {"Si49–C81": 2.5, "Si48–C81": 1.9, "Si49–Si48": 2.6}, "angles_deg": {"Si48–Si49–C81": 44, "Si49–Si48–C81": 65}, "bonded_neighbours_Å": {"Si48": "C81 1.90, Si56 2.37, Si33 2.39, Si36 2.54, Si49 2.60", "Si49": "F73 1.61, Si41 2.35, Si52 2.39, Si48 2.60", "C81": "F82 1.31, F83 1.34, Si48 1.90"}, "hirshfeld_charges_e": {"Si48": 0.04, "Si49": 0.19, "C81": 0.1}, "gap_eV": {"r²SCAN+rVV10": 1.3, "HSE06-D3(BJ)": 1.72}, "dipole_e_Å": -0.96}, {"state": "the path's end", "is": "a minimum", "energy_eV": -1.83, "lengths_Å": {"Si49–C81": 1.89, "Si48–C81": 1.96, "Si49–Si48": 3.23}, "bonded_neighbours_Å": {"Si48": "C81 1.96, Si56 2.36, Si33 2.36, Si36 2.38", "Si49": "F73 1.60, C81 1.89, Si41 2.35, Si52 2.39", "C81": "F82 1.37, F83 1.41, Si49 1.89, Si48 1.96"}, "hirshfeld_charges_e": {"Si48": 0.06, "Si49": 0.25, "C81": 0.01}, "gap_eV": {"r²SCAN+rVV10": 1.57, "HSE06-D3(BJ)": 2.02}, "dipole_e_Å": -1.1}]}, "structures": {"about": "Positions in Å of the reacting groups and the atoms that hold them, with the vacuum along +z. The minima and saddles are r²SCAN+rVV10's. The slab is periodic in its plane, so two bonded atoms may be printed a cell apart.", "the path's start": "Si33 0.00 5.43 12.48; Si36 2.71 2.73 12.26; Si41 4.13 6.74 13.71; Si48 1.41 4.02 13.76; Si49 3.25 4.92 14.92; Si52 4.95 3.21 14.91; Si56 0.52 2.18 14.92; F73 2.94 5.29 16.46; C81 -0.02 5.40 17.01; F82 -0.75 4.68 17.81; F83 0.70 6.14 17.80", "the saddle": "Si33 -0.02 5.45 12.47; Si36 2.69 2.82 12.37; Si41 4.15 6.71 13.67; Si48 1.24 4.12 14.01; Si49 3.50 4.90 15.03; Si52 5.04 3.08 14.89; Si56 0.45 2.11 14.99; F73 3.63 5.37 16.57; C81 1.07 5.22 15.54; F82 1.05 4.82 16.78; F83 1.30 6.54 15.55", "the path's end": "Si33 -0.06 5.43 12.44; Si36 2.71 2.80 12.35; Si41 4.24 6.74 13.70; Si48 1.21 3.97 13.78; Si49 3.79 5.12 15.34; Si52 5.08 3.14 14.97; Si56 0.38 2.09 14.93; F73 4.25 5.63 16.79; C81 1.90 5.00 15.29; F82 1.39 4.50 16.47; F83 1.39 6.31 15.21"}, "notes_on_the_results": {"doubts": ["Another proposed path, which might be lower, came to nothing in DFT. The path has a hump, at which no saddle was found.", "One of the adsorbed forms that were tried reacted as DFT relaxed it, by this step or another, so there may be a way with no barrier."]}, "run_times": ["search for the step's paths with the learned potential PET-MAD and D3(BJ) (83 atoms): 2,495 s on 16 vCPUs (AMD EPYC).", "starts for a second search with the learned potential PET-MAD and D3(BJ) (83 atoms): 195 s on 8 vCPUs (AMD EPYC).", "searches for saddles and their ends with a learned potential, and not DFT (83 atoms): 91 s on one shared H100.", "single points on a second search's paths with the learned potential PET-MAD and D3(BJ) (83 atoms): 40 s on 4 vCPUs (AMD EPYC).", "search for the lowest product with the learned potential PET-MAD and D3(BJ) (83 atoms): 186 s on 16 vCPUs (Intel Xeon).", "first guesses at the step's saddles with the learned potential PET-MAD and D3(BJ) (83 atoms): 202 s on 16 vCPUs (Intel Xeon).", "relaxations with a learned potential, and not DFT (83 atoms): 8 s on one shared H100.", "checks of the proposed structures with the learned potential PET-MAD and D3(BJ) (83 atoms): 13 s on 8 vCPUs (AMD EPYC).", "single points of a molecule or a capped cluster in HSE06-D3(BJ), ωB97M-V, r²SCAN+rVV10, in a triple-zeta basis, in PySCF, 3 runs (25 to 28 atoms): 248 to 424 s each on 16 vCPUs (AMD EPYC, Intel Xeon).", "single points of a molecule or a capped cluster in HSE06-D3(BJ), ωB97M-V, r²SCAN+rVV10, in a triple-zeta basis, in PySCF (3 atoms): 28 s on 8 vCPUs (AMD EPYC)."]}